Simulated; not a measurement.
{"property": "binding energies and charge levels of a defect pair", "host": "polar orthorhombic HfO₂", "formula": "HfO2", "space_group": "Pca2_1", "defect": "Si on a site of Hf next to Y on a site of Hf", "symbol": "Si_Hf–Y_Hf", "method": "The defects' values and the gaps are calculated by DFT, and not measured. The main ones are the hybrid HSE06's, with PBE0's and r²SCAN's beside them where those were obtained. The program is the DFT code, a plane-wave PAW code, at 420 eV, with one mean-value k-point in each supercell. In every functional the cell is held at r²SCAN's lattice, and the host's sites and the distances between them are r²SCAN's. At each charge r²SCAN relaxed many starts in the small cell (sites, bonds made or broken, spins and random moves), and the best of those in the main cell. HSE06 then relaxed the best few at the charges that might be stable, with further starts where a carrier might settle on one atom. PBE0, whose gap is wider, relaxed HSE06's lowest states again. Charged cells have Kumagai and Oba's correction (Phys. Rev. B 89, 195205), by our own code, with the static permittivity. Band edges are the perfect crystal's in the same functional, a hybrid's from a coarse mesh plus r²SCAN's change to a fine one, and they aren't shifted to the measured gap. As a check of the size, r²SCAN's lowest structures were relaxed again in the large cell. There is no spin–orbit coupling, dispersion term or vibrational energy. Each run's spin is collinear and fixed. Open shells with no net spin were tried only on dangling bonds in a covalent crystal, or where some moments had turned over by themselves. Holes on separate anions were mostly tried only with parallel spins, so their net spin is undecided.", "known_error": "Against 60 measured levels of pairs, most of them in Si and none a deep one in an oxide, this method's HSE06 missed by 0.09 eV on average and by at most 0.42, so close levels or spins may be in the wrong order, and 14 of the 60 came out metastable or at or beyond a band's edge. Against 18 measured binding energies HSE06 missed by 0.21 eV on average and by at most 0.74, nearly always binding too strongly. Other functionals' values weren't checked against measurements. Levels in wide-gap oxides and nitrides are probably less sure, since they move with the share of exact exchange. The large cell moved about 95% of r²SCAN's levels and bindings by 0.09 eV or less, though it tends to move a layered host's further. Searching 61 defects again, with three times the random moves, found a lower state in HSE06 for 5 of them, by 0.2 to 0.5 eV, and at 7 of 183 stable charges.", "definitions": "The two parts are nearest neighbours of their kinds of site, and an interstitial lies beside its partner or on an atom beside it. A binding energy is the separate parts' energy less the pair's, so it's positive where they attract. At a fixed charge the parts share it in the cheapest way that their counted states allow, which may leave a hole (h⁺) or an electron (e⁻) to the crystal. At a given Fermi level each has its own stable charge, and electrons come and go at that level. A neutral defect is the lowest of its neutral state and its charged ones with their carriers given to the crystal, at the band's edge or self-trapped. Each charge has the lowest sites, shape and spin that were found for it, so a level may join states on unlike sites. Levels are thermodynamic. Stable charges, structures and unlabelled values are HSE06's. A level at or just beyond an edge is of a localised state, and may lie inside the real gap, above all where HSE06's is too narrow. Another functional's values are for the same charges, from its own valence band, and may lie outside its own gap. They're left out where no such state was obtained in it, or its lowest isn't counted. A state isn't counted if a carrier has over 30% of its weight spread on the far half of the atoms, so shallow, hydrogen-like levels are missing, and such a donor or acceptor shows as charged across the gap. Nor is one in which the host breaks down at an extreme charge, by joining its anions with more holes than the parts bring or by further atoms leaving their sites, though most that have a milder charge's shape do count, as do most pairs with v_O at +2. Such states weren't searched in full. A state's energy is its cell's less the perfect cell's, with its electrons exchanged at the valence band's top and no reservoir for its atoms. Its nearest atoms are in Å from its middle. An atom's moment is the spin in its share of the cell, which can be a neighbour's dangling bond's. A small v is a vacancy.", "notes_with_values_in_HSE06_unless_they_name_another_method": ["At charges of +5 and above the search is much less sure in this polar host. In HSE06, like defects in polar HfO₂ and Hf₀.₅Zr₀.₅O₂ differed there by up to 2 eV.", "Some of these results are doubtful; see the notes after them."], "band_gap_eV": {"HSE06": 6.08, "PBE0": 6.85, "r2SCAN": 4.94}, "binding_energies": {"at_fixed_charge": [{"reaction": "Si_Hf(+1) + Y_Hf(+1) → Si_Hf–Y_Hf(+2)", "doubt": "Undecided, since in HSE06 it would move by +0.5 eV with the rearranged states that aren't counted.", "binding_eV": {"HSE06": 0.46, "PBE0": 0.48}}, {"reaction": "Si_Hf(+1) + Y_Hf(0) → Si_Hf–Y_Hf(+1)", "doubt": "Undecided, since in HSE06 it would move by +1.0 eV with the rearranged states that aren't counted.", "binding_eV": {"HSE06": 0.49, "PBE0": 0.5}}, {"reaction": "Si_Hf(+1) + Y_Hf(-1) → Si_Hf–Y_Hf(0)", "binding_eV": {"HSE06": 0.42, "PBE0": 0.43, "r2SCAN": 0.46, "r2SCAN_in_the_large_cell": 0.46}}, {"reaction": "Si_Hf(0) + Y_Hf(-1) → Si_Hf–Y_Hf(-1)", "binding_eV": {"HSE06": 0.35, "PBE0": 0.35, "r2SCAN": 0.34, "r2SCAN_in_the_large_cell": 0.3}}, {"reaction": "Si_Hf(-2) + Y_Hf(-1) → Si_Hf–Y_Hf(-3)", "binding_eV": {"HSE06": -0.08, "PBE0": -0.08, "r2SCAN": -0.06, "r2SCAN_in_the_large_cell": -0.07}}], "by_fermi_level_in_HSE06": [{"fermi_level": "the host's own trapped hole's", "reaction": "Si_Hf(+1) + Y_Hf(+1) → Si_Hf–Y_Hf(+2)", "doubt": "Undecided, since in HSE06 it would move by +0.5 eV with the rearranged states that aren't counted.", "binding_eV": {"HSE06": 0.46}}, {"fermi_level": "mid-gap", "reaction": "Si_Hf(0) + Y_Hf(-1) → Si_Hf–Y_Hf(-1)", "binding_eV": {"HSE06": 0.35}}, {"fermi_level": "the conduction band's bottom", "reaction": "Si_Hf(-2) + Y_Hf(-1) → Si_Hf–Y_Hf(-3)", "binding_eV": {"HSE06": -0.08}}], "between_neutral_defects_in_HSE06": {"binding_eV": {"HSE06": 0.81}, "with_their_carriers_in_the_crystal": []}}, "stable_charges_in_HSE06": [2, 1, 0, -1, -3], "charge_transition_levels": [{"transition": "(+2/+1)", "above_valence_band_eV": {"HSE06": 0.41, "PBE0": 0.8}, "below_conduction_band_in_HSE06_eV": 5.67}, {"transition": "(+1/0)", "above_valence_band_eV": {"HSE06": 0.66, "PBE0": 1.04}, "below_conduction_band_in_HSE06_eV": 5.42}, {"transition": "(0/-1)", "above_valence_band_eV": {"HSE06": 1.04, "PBE0": 1.43, "r2SCAN": 0.4, "r2SCAN_in_the_large_cell": 0.44}, "below_conduction_band_in_HSE06_eV": 5.04}, {"transition": "(-1/-3)", "above_valence_band_eV": {"HSE06": 5.23, "PBE0": 5.62, "r2SCAN": 4.44, "r2SCAN_in_the_large_cell": 4.44}, "below_conduction_band_in_HSE06_eV": 0.86}], "levels_of_metastable_charges_between": [{"transition": "(-1/-2)", "above_valence_band_eV": {"HSE06": 5.26, "PBE0": 5.65, "r2SCAN": 4.4, "r2SCAN_in_the_large_cell": 4.4}, "below_conduction_band_in_HSE06_eV": 0.82}, {"transition": "(-2/-3)", "above_valence_band_eV": {"HSE06": 5.19, "PBE0": 5.6, "r2SCAN": 4.49, "r2SCAN_in_the_large_cell": 4.47}, "below_conduction_band_in_HSE06_eV": 0.89}], "parts_alone": {"Si_Hf": {"stable_charges_in_HSE06": [1, 0, -1, -2], "charge_transition_levels": [{"transition": "(+1/0)", "above_valence_band_eV": {"HSE06": 0.97, "PBE0": 1.36, "r2SCAN": 0.28, "r2SCAN_in_the_large_cell": 0.29}, "below_conduction_band_in_HSE06_eV": 5.11}, {"transition": "(0/-1)", "above_valence_band_eV": {"HSE06": 4.96, "PBE0": 5.35, "r2SCAN": 4.11, "r2SCAN_in_the_large_cell": 4.12}, "below_conduction_band_in_HSE06_eV": 1.12}, {"transition": "(-1/-2)", "above_valence_band_eV": {"HSE06": 5.06, "PBE0": 5.46, "r2SCAN": 4.37, "r2SCAN_in_the_large_cell": 4.38}, "below_conduction_band_in_HSE06_eV": 1.02}]}, "Y_Hf": {"stable_charges_in_HSE06": [1, 0, -1], "charge_transition_levels": [{"transition": "(+1/0)", "above_valence_band_eV": {"HSE06": 0.45, "PBE0": 0.83, "r2SCAN": -0.12, "r2SCAN_in_the_large_cell": -0.1}, "below_conduction_band_in_HSE06_eV": 5.64}, {"transition": "(0/-1)", "above_valence_band_eV": {"HSE06": 0.59, "PBE0": 0.96, "r2SCAN": 0.01, "r2SCAN_in_the_large_cell": 0.03}, "below_conduction_band_in_HSE06_eV": 5.5}]}}, "states": [{"method": "HSE06", "charge": 2, "stable_for_fermi_levels_eV": [0.0, 0.41], "net_spin_μB": 3, "structure": "One Si lies on a 7-fold site of Hf, with 4 O at 1.66 to 1.71 Å. One Y lies on a 7-fold site of Hf, with 8 O at 2.21 to 2.82 Å. Those two atoms are 3.53 Å apart. Its largest moments, in μB, are 0.82 on O, 0.68 on O, 0.61 on O, 0.35 on O and 0.21 on O.", "energy_eV": {"HSE06": 26961.649}, "of_which_Kumagai_Oba_correction_eV": -0.385, "nearest_atoms": ["Si 0.02 -1.26 -1.23", "Y -0.02 1.26 1.23", "O -0.56 0.09 -1.99", "O 0.90 -0.61 0.03", "O -0.96 -2.27 -0.28", "O 0.98 -2.23 -2.27", "O 1.30 2.47 2.52", "O -1.89 0.29 0.44", "O -0.76 0.32 3.14", "O 1.50 2.46 -0.06", "O -1.22 2.77 -0.09", "O -1.38 2.75 2.50", "O -1.58 -2.37 -2.67", "O 1.63 -2.98 0.11", "O 1.82 -0.18 2.80", "O 2.43 -0.16 -2.20", "O 4.55 0.38 -2.09", "O 3.34 -4.61 0.47", "O 0.72 -5.24 -4.61"], "next_state_found": {"method": "HSE06", "higher_by_eV": {"HSE06": 0.0}, "net_spin_μB": 1, "structure": "One Si lies on a 7-fold site of Hf, with 4 O at 1.66 to 1.71 Å. One Y lies on a 7-fold site of Hf, with 8 O at 2.21 to 2.82 Å. Those two atoms are 3.53 Å apart. Its largest moments, in μB, are -0.82 on O, 0.68 on O, 0.61 on O, 0.35 on O and 0.21 on O. With opposed moments it may be a broken-symmetry stand-in, in which case the true spin state and the gaps to other spins may differ."}}, {"method": "HSE06", "charge": 1, "stable_for_fermi_levels_eV": [0.41, 0.66], "net_spin_μB": 2, "structure": "One Si lies 0.41 Å from a 7-fold site of Hf, with 5 O at 1.68 to 1.88 Å. One Y lies on a 7-fold site of Hf, with 8 O at 2.21 to 2.79 Å. Those two atoms are 3.83 Å apart. Its largest moments, in μB, are 0.65 on O, 0.54 on O, 0.41 on O and 0.31 on O.", "energy_eV": {"HSE06": 26962.063}, "of_which_Kumagai_Oba_correction_eV": -0.223, "nearest_atoms": ["Si -0.06 -1.35 -1.36", "Y 0.06 1.35 1.36", "O -0.44 0.19 -1.91", "O -0.94 -2.21 -0.15", "O 1.10 -2.23 -2.30", "O 0.97 -0.69 -0.05", "O -1.33 -2.17 -2.47", "O 1.41 2.55 2.64", "O -0.65 0.40 3.24", "O -1.78 0.37 0.54", "O -1.12 2.84 0.02", "O 1.59 2.52 0.05", "O -1.28 2.82 2.61", "O 1.64 -2.72 0.20", "O 1.90 -0.09 2.87", "O 2.50 -0.07 -2.09", "O 4.65 0.46 -1.98"], "next_state_found": {"method": "HSE06", "higher_by_eV": {"HSE06": 0.03}, "net_spin_μB": 2, "structure": "One Si lies 0.66 Å from a 7-fold site of Hf, with 5 O at 1.67 to 1.78 Å. One Y lies on a 7-fold site of Hf, with 8 O at 2.13 to 2.85 Å. Those two atoms are 3.77 Å apart. Its largest moments, in μB, are 0.77 on O, 0.56 on O, 0.40 on O and 0.13 on O."}}, {"method": "HSE06", "charge": 0, "stable_for_fermi_levels_eV": [0.66, 1.04], "net_spin_μB": 1, "structure": "One Si lies on a 7-fold site of Hf, with 4 O at 1.67 to 1.71 Å. One Y lies on a 7-fold site of Hf, with 8 O at 2.21 to 2.81 Å. Those two atoms are 3.53 Å apart. Its largest moments, in μB, are 0.61 on O and 0.34 on O.", "energy_eV": {"HSE06": 26962.722}, "of_which_Kumagai_Oba_correction_eV": 0, "nearest_atoms": ["Si 0.04 -1.26 -1.24", "Y -0.04 1.26 1.24", "O -0.60 0.06 -2.04", "O 0.85 -0.48 0.00", "O -1.00 -2.24 -0.33", "O 0.91 -2.19 -2.37", "O 1.28 2.46 2.54", "O -0.77 0.32 3.14", "O -1.92 0.30 0.44", "O -1.23 2.75 -0.09", "O 1.49 2.47 -0.04", "O -1.41 2.74 2.52", "O -1.64 -2.49 -2.74", "O 1.55 -2.89 0.07", "O 2.40 -0.17 -2.18", "O 1.80 -0.20 2.78", "O 4.53 0.35 -2.08"], "next_state_found": {"method": "HSE06", "higher_by_eV": {"HSE06": 0.2}, "net_spin_μB": 1, "structure": "One Si lies on a 7-fold site of Hf, with 4 O at 1.67 to 1.71 Å. One Y lies on a 7-fold site of Hf, with 8 O at 2.21 to 2.78 Å. Those two atoms are 3.54 Å apart. Its largest moments, in μB, are 0.74 on O."}}, {"method": "HSE06", "charge": -1, "stable_for_fermi_levels_eV": [1.04, 5.23], "net_spin_μB": 0, "structure": "One Si lies on a 7-fold site of Hf, with 4 O at 1.66 to 1.71 Å. One Y lies on a 7-fold site of Hf, with 8 O at 2.20 to 2.79 Å. Those two atoms are 3.51 Å apart. Of the host's other atoms, these have drawn together: O–Hf from 3.25 to 2.48 Å.", "energy_eV": {"HSE06": 26963.767}, "of_which_Kumagai_Oba_correction_eV": 0.348, "nearest_atoms": ["Si 0.04 -1.25 -1.23", "Y -0.04 1.25 1.23", "O 0.86 -0.49 0.00", "O -0.70 0.03 -2.01", "O -1.00 -2.24 -0.32", "O 0.89 -2.22 -2.36", "O 1.27 2.46 2.53", "O -1.93 0.30 0.46", "O -0.78 0.32 3.15", "O -1.24 2.74 -0.08", "O 1.49 2.44 -0.08", "O -1.41 2.75 2.53", "O 1.56 -2.89 0.09", "O -1.66 -2.51 -2.75", "O 1.85 0.17 -2.51", "O 1.79 -0.19 2.77"], "next_state_found": {"method": "HSE06", "higher_by_eV": {"HSE06": 0.05}, "net_spin_μB": 0, "structure": "One Y lies on a 7-fold site of Hf, with 7 O at 2.13 to 2.47 Å. One Si lies 0.59 Å from a 7-fold site of Hf, with 5 O at 1.67 to 1.92 Å. Those two atoms are 3.73 Å apart."}}, {"method": "HSE06", "charge": -2, "stable_for_fermi_levels_eV": null, "net_spin_μB": 1, "structure": "One Si lies 0.59 Å from a 7-fold site of Hf, with 3 O at 1.66 to 1.71 Å. One Y lies on a 7-fold site of Hf, with 8 O at 2.19 to 3.06 Å. Those two atoms are 3.37 Å apart. Its largest moments, in μB, are 0.60 on Si.", "energy_eV": {"HSE06": 26969.031}, "of_which_Kumagai_Oba_correction_eV": 0.851}, {"method": "HSE06", "charge": -3, "stable_for_fermi_levels_eV": [5.23, 6.08], "net_spin_μB": 0, "structure": "One Si lies 0.49 Å from a 7-fold site of Hf, with 3 O at 1.75 to 1.83 Å. One Y lies on a 7-fold site of Hf, with 8 O at 2.18 to 3.05 Å. Those two atoms are 3.44 Å apart.", "energy_eV": {"HSE06": 26974.225}, "of_which_Kumagai_Oba_correction_eV": 1.506, "nearest_atoms": ["Si -0.23 1.09 -1.31", "Y 0.23 -1.09 1.31", "O -0.69 0.62 0.31", "O 0.67 -0.33 -1.80", "O -1.83 0.51 -1.98", "O -1.18 -2.19 2.63", "O 2.11 -0.13 0.57", "O 0.85 -0.13 3.25", "O 1.39 -2.60 0.01", "O 1.54 -2.55 2.62", "O -1.38 -2.22 0.00", "O 1.49 2.60 0.12", "O -1.37 3.09 0.12", "O -1.46 3.25 -2.69"], "next_state_found": {"method": "HSE06", "higher_by_eV": {"HSE06": 0.03}, "net_spin_μB": 0, "structure": "One Si lies 0.51 Å from a 7-fold site of Hf, with 3 O at 1.72 to 1.85 Å. One Y lies on a 7-fold site of Hf, with 7 O at 2.15 to 2.35 Å. Those two atoms are 3.35 Å apart."}}], "search": {"charges_tried": [-8, -7, -6, -5, -4, -3, -2, -1, 0, 1, 2], "r2SCAN_relaxations_in_the_small_cell": 646, "r2SCAN_relaxations_in_the_main_cell": 107, "HSE06_relaxations": 63}, "host_crystal": {"lattice": "relaxed in r²SCAN", "primitive_cell_Å": ["0.0000 5.0304 0.0000", "0.0000 0.0000 5.0591", "5.2463 0.0000 0.0000"], "atoms_Å": ["Hf 0.1704 1.1720 0.0018", "Hf 5.0759 3.8585 2.5313", "Hf 2.4527 1.1720 2.5313", "Hf 2.7936 3.8585 0.0018", "O 0.6975 2.1630 1.8247", "O 4.5489 2.8675 4.3542", "O 1.9257 2.1630 4.3542", "O 3.3206 2.8675 1.8247", "O 1.2181 4.8348 3.7957", "O 4.0283 0.1956 1.2662", "O 1.4051 4.8348 1.2662", "O 3.8412 0.1956 3.7957"], "static_permittivity_in_r2SCAN_xx_yy_zz": [19.2, 23.7, 22.0], "supercells": {"small": {"atoms": 96, "nearest_image_Å": 10.5}, "main": {"atoms": 144, "nearest_image_Å": 12.4, "matrix": [[-2, 1, -1], [1, -2, -1], [-1, -2, 1]], "k_point": [0.188, 0.187, -0.25]}, "large": {"atoms": 312, "nearest_image_Å": 16}}}, "notes_on_the_results": {"notes_with_values_in_HSE06_unless_they_name_another_method": ["In HSE06 this host's cell holds several electrons about 0.5 eV under the conduction band even around isovalent Zr, so a level within 0.7 eV of that band may be partly the host's own.", "Si_Hf–Y_Hf(+2) has another spin within 0.1 eV, so its spin is undecided.", "As the cell gives it, Si_Hf–Y_Hf would also take the charge -5 within 0.7 eV of the conduction band. That isn't counted, as those electrons may be the host's own, and so may those of any level as near to that band.", "Si_Hf–Y_Hf(-8) has a state in which atoms of the host have left their sites, which isn't counted, whether the host or a guest holds the further electrons. It would lie under the more positive charges for a Fermi level above 6.07 eV.", "Si_Hf–Y_Hf(-7) has a state in which atoms of the host have left their sites, which isn't counted, whether the host or a guest holds the further electrons. It would lie under the more positive charges for a Fermi level above 5.83 eV.", "Si_Hf–Y_Hf(-6) has a state in which atoms of the host have left their sites, which isn't counted, whether the host or a guest holds the further electrons. It would lie under the more positive charges for a Fermi level above 5.96 eV.", "Si_Hf–Y_Hf(-5) has a state in which atoms of the host have left their sites, which isn't counted, whether the host or a guest holds the further electrons. It would lie under the more positive charges for a Fermi level above 5.93 eV.", "Si_Hf–Y_Hf(+1) has a state in which atoms of the host have joined or left their sites to take the further holes, which isn't counted. It would lie under the less positive charges for a Fermi level below 1.37 eV. The state that is given lies 1.03 eV above it.", "Si_Hf–Y_Hf(+2) has a state in which atoms of the host have joined or left their sites to take the further holes, which isn't counted. It would lie under the less positive charges for a Fermi level below 1.07 eV. The state that is given lies 1.11 eV above it.", "As the cell gives it, Si_Hf would also take the charge -4, -6 and -8 within 0.7 eV of the conduction band. That isn't counted, as those electrons may be the host's own, and so may those of any level as near to that band.", "Si_Hf(-8) has a state in which atoms of the host have left their sites, which isn't counted, whether the host or a guest holds the further electrons. It would lie under the more positive charges for a Fermi level above 5.80 eV.", "Si_Hf(-7) has a state in which atoms of the host have left their sites, which isn't counted, whether the host or a guest holds the further electrons. It would lie under the more positive charges for a Fermi level above 5.89 eV.", "Si_Hf(-5) has a state in which atoms of the host have left their sites, which isn't counted, whether the host or a guest holds the further electrons. It would lie under the more positive charges for a Fermi level above 5.77 eV.", "Si_Hf(-4) has a state in which atoms of the host have left their sites, which isn't counted, whether the host or a guest holds the further electrons. It would lie under the more positive charges for a Fermi level above 5.66 eV.", "Si_Hf(-3) has a state in which atoms of the host have left their sites, which isn't counted, whether the host or a guest holds the further electrons. It would lie under the more positive charges for a Fermi level above 5.55 eV.", "As the cell gives it, Y_Hf would also take the charge -5 within 0.7 eV of the conduction band. That isn't counted, as those electrons may be the host's own, and so may those of any level as near to that band.", "Y_Hf(+1) has a state in which atoms of the host have joined or left their sites to take the further holes, which isn't counted. It would lie under the less positive charges for a Fermi level below 0.81 eV. The state that is given lies 0.58 eV above it.", "Y_Hf(+2) has a state in which atoms of the host have joined or left their sites to take the further holes, which isn't counted. It would lie under the less positive charges for a Fermi level below 0.64 eV.", "In HSE06 the host traps a hole by itself, 0.30 eV from the band's edge, so a further one that a defect holds no more than 0.05 eV deeper isn't counted."]}, "run_times": ["search of many r²SCAN relaxations, four at a time, in the small cell, 13 runs (96 atoms): 1,875 to 6,909 s each on 16 vCPUs (AMD EPYC, Intel Xeon).", "r²SCAN relaxation, in the main cell, 108 runs: 77 to 793 s each on 8 vCPUs (AMD EPYC, Intel Xeon).", "HSE06 band edges, in the primitive cell (12 atoms): 27 s on 32 vCPUs (AMD EPYC).", "r²SCAN band edges, in the primitive cell, 2 runs (12 atoms): 8 to 29 s each on 32 vCPUs (AMD EPYC).", "HSE06 relaxation, in the main cell, 64 runs: 7 to 42 s each on one H100.", "r²SCAN relaxation, in the large cell, 9 runs: 5 to 28 s each on one H100.", "PBE0 relaxation, in the main cell, 9 runs: 7 to 25 s each on one H100.", "PBE0 band edges, in the primitive cell (12 atoms): 25 s on 32 vCPUs (AMD EPYC)."]}